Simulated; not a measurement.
{"formula": "Tl2RuBr6", "space_group": "P4/mnc", "property": "altermagnetism and spin splitting", "method": {"name": "r²SCAN+rVV10", "program": "dft", "known_error": "Its classing of a given order agreed with a second analysis for all 137 antiferromagnets in our tests, so it is as sure as the calculated order and structure."}, "notes": ["The values leave out spin–orbit coupling.", "The remaining notes are on the crystal's structure and ground state.", "Without a U, the gap in r²SCAN+rVV10 of a compound with moments on an open d shell can be several times too narrow.", "The magnetic orders were compared without spin–orbit coupling, which is strong on Ru, and can change which is lowest.", "r²SCAN+rVV10 can choose the wrong magnetic order, or give one to a crystal that really has none."], "caution": "The crystal's structure or ground state is in some doubt; see the notes after the results.", "values": {"is_altermagnet": false, "largest_spin_moment_within_a_sphere_μB": 1.33, "best_other_order_less_best_altermagnet_meV_per_magnetic_atom": -18}, "structure": {"cell": {"a": 6.996, "c": 10.7}, "sites": [["Tl", "4d", 0, 0.5, 0.25], ["Ru", "2a", 0, 0, 0], ["Br", "4e", 0, 0, 0.234], ["Br", "8h", 0.2082, 0.286, 0]], "relaxed_in": "r²SCAN+rVV10", "starting_structure": "a calculated one from the Alexandria database"}, "ground_state": {"method": "r²SCAN+rVV10", "program": "dft", "energy_above_hull_meV_per_atom": 0, "magnetic_order": "antiferromagnetic"}, "notes_on_the_results": {"notes": ["In the calculated order, spins are opposed in all of the Ru–Ru pairs at 7.00 Å and in half at 7.29 Å. The real crystal's pattern can be another.", "It isn't an altermagnet, since a translation takes one spin's atoms to the other's, which makes the two spins' bands the same at every k-point. Of the orders that were searched, the best altermagnet lies 18 meV per Ru higher. That compares the best order of each sort on the structure and k-points of the search's rougher runs, and so leaves out what each gains by relaxing.", "The remaining notes are on the crystal's structure and ground state.", "The crystal's relaxation moved far from the starting structure.", "The crystal's relaxation began in space group P2_1/c with 18 atoms in the primitive cell, and ended within 0.03 Å of the higher symmetry of space group P4/mnc.", "In its magnetic order, a distortion strains the crystal by up to 0.5% and shifts atoms by up to 0.01 Å, which is averaged out in the structure that is given.", "The ground state's band edges weren't searched for again with spin–orbit coupling, so its gap with that may be too wide."]}}